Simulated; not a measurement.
{"formula": "K4Si23", "space_group": "Pm-3n", "property": "relaxed structure and ground state", "method": {"name": "LDA", "program": "dft", "in_general": "The crystal is relaxed with density functional theory in a plane-wave PAW code, using LDA, the local density approximation, with spin. DFT starts from a learned potential's guess (PET-MAD or PET-OMat) where that lies near the starting structure, and from the starting structure too where the guess goes far. A few collinear magnetic orders are tried wherever a moment survives, and the relaxation keeps the starting symmetry unless such an order lowers it. All this is at 0 K, for perfectly ordered crystals, without zero-point energy, spin–orbit coupling, a Hubbard U or long-range dispersion forces.", "caveats": ["Its PAW files were made for PBE, and in tests two programs' LDA formation energies typically differed by 0.01 eV per atom, and by 0.02 in oxides."]}, "values": {"volume_Å3_per_atom": 19.58, "density_g_per_cm3": 2.52, "formation_energy_eV_per_atom": -0.073, "band_gap_eV": 0.0, "magnetic_order": "none"}, "structure": {"cell": {"a": 10.188}, "sites": [["K", "2a", 0, 0, 0], ["K", "6c", 0.25, 0, 0.5], ["Si", "6d", 0.25, 0.5, 0], ["Si", "16i", 0.1846, 0.1846, 0.1846], ["Si", "24k", 0, 0.118, 0.3071]], "relaxed_in": "LDA", "starting_structure": "a calculated one from the Materials Project", "before_relaxation": {"space_group": "Pm-3n", "cell": {"a": 10.285}, "sites": [["K", "2a", 0, 0, 0], ["K", "6c", 0.25, 0, 0.5], ["Si", "6d", 0.25, 0.5, 0], ["Si", "16i", 0.185, 0.185, 0.185], ["Si", "24k", 0, 0.1184, 0.3066]]}}, "notes_on_the_results": {"notes": ["Relaxed K₄Si₂₃: space group Pm-3n, 54 atoms in the primitive cell, 19.58 Å³ per atom, 2.52 g/cm³", "Neighbours: K1 has 20 Si (8 at 3.26 and 12 at 3.35 Å). K2 has 24 Si at 3.43 to 3.93 Å. Si1 has 4 Si at 2.38 Å and 4 K at 3.60 Å. Si2 has 4 Si (1 at 2.31 and 3 at 2.36 Å) and 4 K (1 at 3.26 and 3 at 3.78 Å) [12 more Si at 3.76 to 3.82 Å]. Si3 has 4 Si (2 at 2.36, 1 at 2.38 and 1 at 2.41 Å) and 4 K (1 at 3.35, 2 at 3.43 and 1 at 3.93 Å) [11 more Si at 3.79 to 3.93 Å].", "Formation energy: −0.073 eV per atom, from bcc K (space group Im-3m) and Si (space group Fd-3m).", "Magnetism: no moments survive from a start with parallel spins.", "Band gap (LDA): none, so it is a metal. Its Fermi level lies about 0.7 eV above a gap of about 1.0 eV, with 8 electrons between them for every 54 atoms. The density of states at the Fermi level, averaged over about 0.1 eV, is 0.39 per eV per atom."]}, "run_times": {"this_calculation": ["The learned potential PET-MAD, first guess at the structure, which DFT may not use (54 atoms): 16 s on 4 vCPUs (Intel Xeon).", "LDA single point, 3 runs (54 atoms): from 7 s (3×3×3 k-mesh, spin-polarised) to 14 s (5×5×5 k-mesh) on 16 vCPUs, summing to 34 s.", "LDA single point (54 atoms, 32 k-points, light settings): 25 s on 4 vCPUs (Intel Xeon).", "LDA relaxation (54 atoms, 54 k-points, 4 steps): 13 s on 16 vCPUs (AMD EPYC).", "LDA single point with band energies, 2 runs (54 atoms, 54 k-points, bands at 19 k-points): 19 to 26 s each on 16 vCPUs (Intel Xeon).", "Together these used 27 vCPU-minutes."]}}